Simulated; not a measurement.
{"formula": "CdZrF6", "space_group": "Fm-3m", "property": "phonon spectrum", "method": {"name": "harmonic phonons by finite displacements in r²SCAN", "program": "Our DFT code for the forces and phonopy 4.13 for the interpolation, with our own scripts for the force constants and sums", "known_error": "In our tests of r²SCAN, 11 of 136 crystals with a measured structure had an imaginary mode, and in 7 crystals whose lowest mode was at 20i to 73i cm⁻¹, VASP's lay within 9 cm⁻¹ of it."}, "notes": ["The force constants are from frozen waves at 8 distinct wavevectors, on a superlattice that is at least 23 Å across.", "The LO–TO splitting is from Born charges and ε∞ found by perturbation theory in our DFT code with r²SCAN.", "The zone's boundary is listed only where a wave doubles the cell.", "The dispersion's lines are in the reciprocal axes of the conventional cell, and run from Γ up to the wave that doubles the primitive cell. A point with * is interpolated, which is least sure for the lowest branches, and can make a real mode imaginary. At ζ = 0 the longitudinal modes have their shift for that direction.", "A negative frequency is an imaginary one.", "The remaining notes are on the crystal's structure and ground state.", "The gap of a halide in r²SCAN is typically 25 to 35% too narrow, by our tests."], "caution": "Some of these results are doubtful; see the notes after them.", "structure": {"cell": {"a": 8.463}, "sites": [["Cd", "4a", 0, 0, 0], ["Zr", "4b", 0.5, 0.5, 0.5], ["F", "24e", 0.2621, 0, 0]], "relaxed_in": "r²SCAN", "starting_structure": "a calculated one from the Open Quantum Materials Database"}, "values": {"has_imaginary_modes": true, "most_imaginary_frequency_cm-1": -19, "most_imaginary_at": "Γ", "highest_frequency_cm-1": 645, "optical_frequencies_at_gamma_cm-1": [-19, -19, -19, 107, 107, 107, 142, 142, 142, 218, 218, 218, 240, 240, 240, 475, 475, 505, 505, 505, 645], "frequencies_at_zone_boundary_cm-1": {"X": [-18, 34, 34, 57, 91, 91, 114, 122, 122, 138, 138, 149, 189, 189, 223, 249, 249, 273, 475, 508, 508, 516, 581, 624], "L": [52, 65, 65, 85, 85, 93, 130, 131, 131, 147, 147, 154, 203, 203, 212, 212, 226, 246, 470, 470, 506, 506, 633, 639]}, "dispersion_cm-1": {"(ζ, 0, 0)": {"ζ = 0": [-19, -19, -19, 0, 0, 0, 107, 107, 107, 142, 142, 191, 218, 218, 218, 240, 240, 243, 475, 475, 505, 505, 629, 645], "ζ = 1/4*": [-19, 13, 13, 25, 25, 67, 108, 109, 109, 142, 142, 185, 214, 214, 219, 237, 242, 242, 475, 479, 505, 505, 624, 644], "ζ = 1/2": [-19, 26, 26, 58, 58, 111, 114, 114, 115, 140, 140, 155, 205, 205, 221, 240, 246, 246, 475, 492, 507, 507, 608, 639], "ζ = 3/4*": [-18, 32, 32, 82, 82, 95, 113, 120, 120, 138, 138, 144, 194, 194, 222, 248, 248, 260, 475, 508, 508, 508, 589, 629], "ζ = 1": [-18, 34, 34, 57, 91, 91, 114, 122, 122, 138, 138, 149, 189, 189, 223, 249, 249, 273, 475, 508, 508, 516, 581, 624]}, "(ζ, ζ, 0)": {"ζ = 0": [-19, -19, -19, 0, 0, 0, 107, 107, 107, 142, 142, 191, 218, 218, 218, 240, 240, 243, 475, 475, 505, 505, 629, 645], "ζ = 1/4*": [18, 20, 30, 38, 60, 73, 105, 111, 115, 142, 146, 182, 214, 215, 216, 226, 240, 244, 473, 477, 505, 506, 627, 643], "ζ = 1/2": [39, 50, 60, 64, 87, 109, 115, 118, 131, 141, 148, 156, 204, 207, 209, 212, 241, 256, 470, 484, 506, 509, 622, 634], "ζ = 3/4*": [36, 52, 68, 76, 83, 85, 119, 120, 127, 137, 144, 147, 194, 196, 213, 235, 248, 268, 474, 497, 507, 513, 603, 625], "ζ = 1": [-18, 34, 34, 57, 91, 91, 114, 122, 122, 138, 138, 149, 189, 189, 223, 249, 249, 273, 475, 508, 508, 516, 581, 624]}, "(ζ, ζ, ζ)": {"ζ = 0": [-19, -19, -19, 0, 0, 0, 107, 107, 107, 142, 142, 191, 218, 218, 218, 240, 240, 243, 475, 475, 505, 505, 629, 645], "ζ = 1/8*": [-6, 14, 14, 32, 32, 42, 106, 110, 110, 143, 143, 188, 216, 216, 219, 236, 236, 243, 474, 474, 505, 505, 629, 645], "ζ = 1/4": [30, 41, 41, 61, 61, 80, 102, 116, 116, 146, 146, 180, 210, 210, 222, 228, 228, 244, 473, 473, 506, 506, 630, 643], "ζ = 3/8*": [46, 58, 58, 80, 80, 96, 112, 124, 124, 148, 148, 167, 205, 205, 218, 218, 224, 245, 471, 471, 506, 506, 632, 640], "ζ = 1/2": [52, 65, 65, 85, 85, 93, 130, 131, 131, 147, 147, 154, 203, 203, 212, 212, 226, 246, 470, 470, 506, 506, 633, 639]}}, "density_of_states": {"bin_width_cm-1": 40, "percent_of_modes": [4, 14, 13, 18, 4, 14, 8, 0, 0, 0, 0, 5, 11, 0, 1, 7, 1], "percent_imaginary": 0.5}, "mean_frequency_cm-1": null, "zero_point_energy_meV_per_atom": null, "vibrational_entropy_J_per_K_mol_atoms": null, "isochoric_heat_capacity_J_per_K_mol_atoms": null}, "ground_state": {"method": "r²SCAN", "program": "our DFT code", "energy_above_hull_meV_per_atom": 37, "magnetic_order": "none"}, "notes_on_the_results": {"notes": ["There are imaginary modes at 3 of the 8 wavevectors that were calculated. The lowest calculated mode is 19i cm⁻¹ at Γ. It has 100% of its kinetic energy on F. F moves furthest. So the crystal would probably distort at 0 K, unless zero-point motion prevents it. Heat can make such a structure stable, which harmonic phonons can't show.", "The optical frequencies at Γ are without the shift of the longitudinal modes, which takes none above the highest.", "The sums over the modes don't count as values, since they need every mode to be real. With every imaginary mode, which is 0.5% of all, taken as a real one of the same size, the sums over the zone give a mean frequency of 239 cm⁻¹, a zero-point energy of 44.5 meV per atom, and at 298 K an entropy of 31.3 and a heat capacity of 21.5 J/(K·mol of atoms). The lowest gap in the spectrum runs from 273 to 470 cm⁻¹."]}, "run_times": {"this_property": ["Our DFT code, r²SCAN single point, 12 runs: from 6 s (8 atoms, 4×4×4 k-mesh) to 20 s (16 atoms, 32 k-points) on 4 vCPUs (AMD EPYC), summing to 2.9 min.", "Our DFT code, r²SCAN single point, 20 runs (32 atoms, 16 k-points): 9 to 18 s each on 16 vCPUs (AMD EPYC), summing to 4.1 min.", "Our DFT code, r²SCAN DFPT permittivity and Born charges with their ground state (8 atoms, 4×4×4 k-mesh, further k-points of its own for the field's response): 12 s on 4 vCPUs (AMD EPYC).", "phonopy, phonon spectrum and thermal properties from given force constants (8 atoms): 3 s on 4 vCPUs (AMD EPYC).", "phonopy, phonon density of states from given force constants (8 atoms): 4 s on 4 vCPUs (AMD EPYC).", "phonopy, phonon dispersion from given force constants (8 atoms): 2 s on 4 vCPUs (AMD EPYC).", "Together these used 78 vCPU-minutes."]}}